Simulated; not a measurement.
{"fragment": "SiHF2", "formula": "SiHF2", "face": "CoSi₂(111)", "about": "Part of a network of reactions for the thermal atomic layer deposition of CoSi2 on itself. The slab was cut from the crystal at rev-vdW-DF2's lattice (a = 5.349 Å), and is 10.7 Å thick, with its lowest 50% of atoms held and Si outermost. In rev-vdW-DF2 it had the lowest surface energy of 18 endings of 9 low-index faces that aren't polar, each in its smallest cell, at chemical potentials midway between those of the film's equilibria with its two neighbouring solids. In rev-vdW-DF2's tests of this slab with Cl, CO and an adatom, a finer k-mesh than the energies' moved an energy of adsorption by up to 0.02 eV (1.6%), a wider cell (where the site was the same) by 0.01 eV (1.2%), and more held layers by 0.09 eV (7.5%), where the percentages are of those energies' mean size.", "method": "Plane-wave PAW DFT. rev-vdW-DF2 made the structures and vibrations, from starts that learned potentials proposed, and r²SCAN+rVV10, optB88-vdW and RPBE are single points on those structures. optB88-vdW is close kin to rev-vdW-DF2, so their agreement shows little, and RPBE has no dispersion, so it binds large fragments too weakly. A star marks what is adsorbed. Each fragment is alone in its cell on a clean face, where a film that grows is crowded and rough. Energies are electronic, with no zero-point energy unless they say so. The slab is Co36Si72, with its lowest 54 atoms held, in a cell of 1.12 nm² by 27.5 Å, with a dipole correction. Its k-mesh is 2×2 shifted for structures and 3×3 shifted for energies, which are extrapolated from a Gaussian smearing of 0.2 eV. Each energy had a search for lower electronic states. rev-vdW-DF2's also tested for a magnet, and the other methods have spin only where it found one. Free molecules and solids were relaxed in rev-vdW-DF2 too, in cells and meshes of their own, and each method has one cutoff for them and the slab. Atoms count as bonded within 1.22 times the sum of their covalent radii plus 0.1 Å, and hollows of different stacking aren't told apart. Wavenumbers are with the slab held still, so by the reduced mass the stretch of a bond to one of its atoms is too low, by up to about half where that atom is much the lighter.", "search": "The learned potential PET-MAD relaxed 112 starts, which were made by docking it at random sites. It then tried 64 changes to the lowest. Another learned potential relaxed 144 more starts. DFT relaxed 4 of the proposed structures.", "known_errors": ["Against 9 binding energies of H, O and small molecules on Ru, Rh and Ir, derived from measurements, the mean absolute error was 0.33 eV (29% of the mean size) in rev-vdW-DF2, 0.49 (43%) in r²SCAN+rVV10, 0.33 (29%) in optB88-vdW and 0.29 (25%) in RPBE. In rev-vdW-DF2, all of them were too strong. RPBE's error is mostly that of NH₃ and two alkanes, which it binds too weakly or not at all. In rev-vdW-DF2, 7 differences between them of over 0.2 eV (0.61 on average) were 25% off, and 100% had the right sign. So rev-vdW-DF2 missed our pass mark (0.2 eV and 25%, with differences under 50% off and 85% right in sign). Trends between faces are barely tested. No measured case had a halogen, a precursor or a large ligand, or was on Mo or a compound.", "A random 75 early fragments were searched again, about three times as hard and from another seed. In rev-vdW-DF2 that found a state over 0.1 eV lower (3% of a mean formation energy) in 6 of them, by at most 0.8 eV. The larger ones among them had had about 50 to 65 starts on PET-MAD, where later ones have 112."], "first_starts_that_became_something_else_on_PET-MAD": {"SiF2* + H*": 3}, "formation_energy_eV": {"reaction": "2 HF(g) + SiH4(g) → SiHF2* + 2.5 H2(g)", "rev-vdW-DF2": -3.32, "r²SCAN+rVV10": -3.61, "optB88-vdW": -3.39, "RPBE": -2.6, "range": "1.01 eV, 31% of their mean size (0.29 eV without RPBE)", "signs": "agree"}, "in_rev-vdW-DF2": {"bonded": "Si to 1 Co and 2 Si", "bonds_to_the_slab_Å": {"Si2–Co(s)": [2.32], "Si2–Si(s)": [2.88, 2.88]}, "own_bonds_Å": {"F1–Si2": 1.62, "Si2–H3": 1.5, "Si2–F4": 1.62}, "bader_charge_e": -0.07, "bader_charges_e": {"F1": -0.86, "Si2": 2.31, "H3": -0.65, "F4": -0.86}, "work_function_eV": {"clean": 5.15, "with_it": 5.61}, "d_band_centre_of_the_bonded_atoms_when_clean_eV": -1.26, "largest_move_of_a_slab_atom_Å": 0.21, "wavenumbers_cm-1": "54 58 80 164 165 296 319 772 774 810 823 2115", "poses_and_their_eV_above_it_on_the_structures_mesh": [["Si to 1 Co and 2 Si", 0.0], ["Si to 1 Co and 1 Si; H to 1 Si", 0.23], ["Si to 1 Si", 0.39]], "structure_Å": "F1 0.00 0.00 2.52; Si2 1.29 -0.72 1.85; H3 2.47 -0.05 2.46; F4 1.26 -2.20 2.53; Co(s) 1.20 -0.79 -0.47; Si(s) 1.19 1.46 -0.02; Si(s) 3.13 -1.91 -0.02"}, "run_times": ["a search for a fragment's poses with the learned potential PET-MAD (112 atoms): 810 s on 16 vCPUs (AMD EPYC).", "relaxations with a learned potential, and not DFT (112 atoms): 21 s on one shared H100.", "rev-vdW-DF2 relaxation of a slab, 5 runs (108 to 112 atoms): 32 to 144 s each on 16 vCPUs (AMD EPYC, Intel Xeon).", "rev-vdW-DF2 single point on a slab, with a search for lower electronic states, 3 runs (108 to 112 atoms): 19 to 322 s each on 16 vCPUs (AMD EPYC).", "r²SCAN+rVV10 single point on a slab, with a search for lower electronic states, 2 runs (108 to 112 atoms): 115 to 583 s each on 16 vCPUs (AMD EPYC, Intel Xeon).", "optB88-vdW single point on a slab, with a search for lower electronic states, 2 runs (108 to 112 atoms): 45 to 78 s each on 16 vCPUs (AMD EPYC).", "RPBE single point on a slab, with a search for lower electronic states, 2 runs (108 to 112 atoms): 34 to 229 s each on 16 vCPUs (AMD EPYC, Intel Xeon).", "rev-vdW-DF2 force constants of an adsorbate by finite differences in the DFT code (112 atoms): 1,191 s on 16 vCPUs (Intel Xeon)."]}